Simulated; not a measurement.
{"formula": "HfO2", "space_group": "P4_2/nmc", "property": "a dopant's or impurity's charge states, levels and formation energy", "of": {"defect": "Al on Hf's site"}, "series": ["Guests on Hf's site in HfO2 (P4_2/nmc)", "Al on Hf's site in different crystals"], "results": {"r²SCAN": {"method": {"name": "r²SCAN supercell at one k-point, searched from several starting structures in PBEsol, corrected for its size, and set against HSE06's band edges, with the energies of the states that are stable or nearly so from a larger supercell of 144 atoms", "program": "VASP 6.6.1 for the supercells and the alignment of the band edges, and our DFT code for the host's permittivities, gap in HSE06 and competing phases, with our own scripts for the search, the relaxations and the size correction", "known_error": "As it's run here, 23 levels of single acceptors were 0.20 eV from measured ones on average, or 48% of their mean depth, and mostly too deep. It gave no value for 1 more, which may be the harder ones. The tests of the method as it's run here weren't blind: the calculation, and our rules for which values count, were refined after results on those cases had been seen, though nothing was fitted to them. With earlier builds and no larger supercell, a blind test missed our pass mark on 15 acceptors, whose depths were 0.20 eV from measured ones on average (75% of the mean depth), and mostly too large. Formation energies were checked only for 8 interstitial 3d metals in Si, and were 0.43 eV (16%) from measured ones on average, and mostly too low.", "formation_energies": "They are VASP's, all lowered by 0.21 eV, which is our DFT code's difference from it on single points at a charge of −1, each with its own elements. That is because VASP's PAW files here are lighter."}, "values": {"host_band_gap_in_HSE06_eV": 6.37, "stable_charges": [1, -1], "transition_levels": [{"charges": "+1/-1", "above_valence_band_eV": 1.42, "below_conduction_band_eV": 4.95}], "formation_energy_with_fermi_level_at_valence_band_top_eV": {"+1": 0.57, "0": 2.46, "-1": 3.41}, "formation_energy_with_fermi_level_in_mid_gap_eV": 0.22, "growth_for_these_energies": {"favours_the_defect": "most", "chemical_potentials_from_elements_at_0_K_eV": {"Al": -6.62, "Hf": -9.07}, "in_equilibrium_with": ["O₂ gas at 1000 K and 1 bar", "solid Al₂O₃ from the Materials Project"]}, "capture_of_a_carrier": {"charge_before": 0, "captures": "electron", "zero_phonon_line_eV": 5.42, "relaxation_energy_eV": 1.9, "mean_phonon_energy_meV": 49, "huang_rhys_factor": 38.3, "classical_barrier_to_nonradiative_capture_eV": 1.64, "emission_peak_if_radiative_eV": 3.52, "emission_width_at_300_K_eV": 0.84}, "further_charges_may_be_stable": true}, "bader_charges": {"method": "Bader's partition of r²SCAN's density in our DFT code, on VASP's structures and spins, in units of e. They are usually much smaller than formal charges.", "by_the_cell's_charge": {"+1": {"guest": 2.59, "atom_that_it_replaces": 2.74, "nearest_neighbours": [{"element": "O", "count": 4, "mean_charge": -1.33, "in_the_perfect_crystal": -1.37}]}, "−1": {"guest": 2.58, "atom_that_it_replaces": 2.74, "nearest_neighbours": [{"element": "O", "count": 4, "mean_charge": -1.51, "in_the_perfect_crystal": -1.37}]}}}, "second_code": {"method": "Our DFT code repeated the stable states in r²SCAN as single points on VASP's structures and spins, with its own PAW files and its own energies of the elements. It then searched each for a lower electronic state, with the spin free and the atoms held. The structures, the band edges, any change in a larger supercell and any hydrogen-like estimate are taken from the first calculation, so those aren't checked.", "levels_above_valence_band": {"(+1/−1)": {"VASP_eV": 1.42, "dft_eV": 1.45, "difference_as_percent_of_the_gap": 0.4}}, "formation_energy_from_the_elements_in_mid_gap": {"VASP_eV": 2.88, "dft_eV": 2.67, "difference_as_percent": -7.3}, "search_by_charge": {"+1": "It found no state more than 0.05 eV lower.", "−1": "It found no state more than 0.05 eV lower."}}}, "HSE06": {"method": {"name": "HSE06 supercell at one k-point, with the atoms relaxed from where r²SCAN left them after a search in PBEsol, and corrected for its size, with r²SCAN's changes of energy in a larger supercell of 144 atoms", "program": "Our DFT code, after the semilocal runs in VASP 6.6.1, with our own scripts for the search, the relaxations and the size correction", "known_error": "As it's run here, 22 levels of single acceptors were 0.12 eV from measured ones on average, or 29% of their mean depth. It gave no value for 2 more, which may be the harder ones. The tests of the method as it's run here weren't blind: the calculation, and our rules for which values count, were refined after results on those cases had been seen, though nothing was fitted to them."}, "values": {"host_band_gap_eV": 6.33, "stable_charges": [1, -1], "transition_levels": [{"charges": "+1/-1", "above_valence_band_eV": 1.59, "below_conduction_band_eV": 4.74}], "further_charges_may_be_stable": true}}, "DD-RSH-CAM": {"method": {"name": "DD-RSH-CAM supercell at one k-point, with the atoms relaxed from where r²SCAN left them after a search in PBEsol, and corrected for its size, with r²SCAN's changes of energy in a larger supercell of 144 atoms", "program": "Our DFT code, after the semilocal runs in VASP 6.6.1, with our own scripts for the search, the relaxations and the size correction", "known_error": "As it's run here, 20 levels of single acceptors were 0.53 eV from measured ones on average, or 122% of their mean depth, and mostly too deep. We count that as a miss. It gave no value for 4 more, which may be the harder ones. The tests of the method as it's run here weren't blind: the calculation, and our rules for which values count, were refined after results on those cases had been seen, though nothing was fitted to them."}, "values": {"host_band_gap_eV": 7.35, "stable_charges": [1, -1], "transition_levels": [{"charges": "+1/-1", "above_valence_band_eV": 2.27, "below_conduction_band_eV": 5.08}], "further_charges_may_be_stable": true}}}, "formation_energy_from_the_elements_in_mid_gap": {"about": "The guest comes from its element at 0 K, and any atom that it replaces returns to its own, so no compound limits their chemical potentials. The Fermi level is in the middle of HSE06's gap, and each method has its own lowest charge there. The elements have r²SCAN's structures and magnetic orders in each method, but for weak moments and moves worth under 0.05 eV, and any change that r²SCAN found in a larger supercell is added in each. Unless it's noted otherwise, the r²SCAN and rev-vdW-DF2 values are VASP's, shifted by our DFT code's difference from it on single points in r²SCAN. The HSE06 value comes from the same code and supercells as its levels, with no dispersion forces. The rev-vdW-DF2 value comes from single points in VASP on r²SCAN's structures and spins, at each charge within 0.5 eV of the lowest in r²SCAN. HSE06's and rev-vdW-DF2's formation energies haven't been checked against measurements. HSE06's value rests on elemental Hf, and a hybrid is poorly suited to a metal with partly filled d bands. The shift of VASP's values is 0.21 eV downwards.", "r²SCAN": {"program": "VASP, shifted towards our DFT code", "charge": -1, "energy_eV": 2.67}, "HSE06": {"program": "our DFT code", "charge": -1, "energy_eV": 2.79, "by_charge_with_fermi_level_at_valence_band_top_eV": {"+1": 2.77, "−1": 5.96}}, "rev-vdW-DF2": {"program": "VASP, shifted towards our DFT code", "charge": -1, "energy_eV": 2.39}, "agreement": {"on_the_sign": "they agree", "spread_eV": 0.4, "spread_as_percent_of_the_mean_size": 15}}, "explaining_quantities": {"about": "These are for the first supercell, and the charges that came out stable, except those whose energy is only an estimate. Each functional relaxes from the last one's structure, and stops once it's predicted to gain under 8 meV more (16 in r²SCAN, after its first step), so distances may be a few hundredths of an Å off its own minimum, or still the last one's. One k-point can split bonds that should be equal, by as much as 6% for a soft centre in a narrow gap, and so a splitting of that size doesn't show a real distortion. A guest's move off its site may be false too. Orbitals are Kohn–Sham ones at the supercell's one k-point, which misses the band edges, and count from that functional's own valence-band top with no correction for the cell's charge, so they aren't transition levels. The nearest atoms needn't all be bonded.", "host_band_edges_on_r²SCAN's_structure_with_the_mean_potentials_aligned": {"r²SCAN": {"valence_band_top_eV": 0.0, "conduction_band_bottom_eV": 5.25}, "HSE06": {"valence_band_top_eV": -0.68, "conduction_band_bottom_eV": 5.68}}, "host_static_permittivity_in_r²SCAN_principal_values": [16.7, 175.3, 175.3], "r²SCAN": {"moments_and_shares": "within VASP's atomic spheres", "nearest_atoms_of_the_replaced_atom_Å": {"O": [2.05, 2.05, 2.05, 2.05, 2.39, 2.39, 2.39, 2.39]}, "by_charge": {"+1": {"nearest_atoms_Å": {"O": [1.81, 1.82, 1.82, 1.97, 2.22, 2.74, 2.79, 2.89]}, "guest_off_its_site_Å": 0.29, "largest_move_of_a_host_atom_Å": 1.38, "the_cell's_moment_μB": 0, "highest_filled_orbital": {"eV": -0.05, "percent_on_the_guest": 0}, "lowest_empty_orbital": {"eV": 4.21, "percent_on_the_guest": 1}}, "-1": {"no_atom_moved_in_this_functional": true, "nearest_atoms_Å": {"O": [1.84, 1.84, 1.84, 1.84, 2.65, 2.66, 2.67, 2.68]}, "guest_off_its_site_Å": 0.01, "largest_move_of_a_host_atom_Å": 0.3, "the_cell's_moment_μB": 0, "highest_filled_orbital": {"eV": -0.09, "percent_on_the_guest": 0}, "lowest_empty_orbital": {"eV": 5.43, "percent_on_the_guest": 0}}}}, "HSE06": {"moments_and_shares": "Hirshfeld's and Voronoi's, in our DFT code", "nearest_atoms_of_the_replaced_atom_Å": {"O": [2.06, 2.06, 2.06, 2.06, 2.38, 2.38, 2.38, 2.38]}, "by_charge": {"+1": {"nearest_atoms_Å": {"O": [1.81, 1.82, 1.97, 2.2, 2.75, 2.79, 2.89]}, "guest_off_its_site_Å": 0.3, "largest_move_of_a_host_atom_Å": 1.44, "the_cell's_moment_μB": 0, "highest_filled_orbital": {"eV": -0.01, "percent_on_the_guest": 0}, "lowest_empty_orbital": {"eV": 6.19, "percent_on_the_guest": 1}}, "-1": {"nearest_atoms_Å": {"O": [1.84, 1.84, 1.84, 1.84, 2.64, 2.64, 2.66, 2.67]}, "guest_off_its_site_Å": 0.01, "largest_move_of_a_host_atom_Å": 0.3, "the_cell's_moment_μB": 0, "highest_filled_orbital": {"eV": -0.05, "percent_on_the_guest": 0}, "lowest_empty_orbital": {"eV": 6.6, "percent_on_the_guest": 0}}}}, "DD-RSH-CAM": {"moments_and_shares": "Hirshfeld's and Voronoi's, in our DFT code", "nearest_atoms_of_the_replaced_atom_Å": {"O": [2.06, 2.06, 2.06, 2.06, 2.38, 2.38, 2.38, 2.39]}, "by_charge": {"+1": {"nearest_atoms_Å": {"O": [1.79, 1.81, 1.97, 2.21, 2.77, 2.8, 2.9]}, "guest_off_its_site_Å": 0.3, "largest_move_of_a_host_atom_Å": 1.45, "the_cell's_moment_μB": 0, "highest_filled_orbital": {"eV": -0.02, "percent_on_the_guest": 0}, "lowest_empty_orbital": {"eV": 7.34, "percent_on_the_guest": 1}}, "-1": {"nearest_atoms_Å": {"O": [1.82, 1.82, 1.82, 1.82, 2.66, 2.66, 2.67, 2.68]}, "guest_off_its_site_Å": 0.0, "largest_move_of_a_host_atom_Å": 0.31, "the_cell's_moment_μB": 0, "highest_filled_orbital": {"eV": -0.06, "percent_on_the_guest": 0}, "lowest_empty_orbital": {"eV": 7.62, "percent_on_the_guest": 0}}}}}, "structure": {"host": {"relaxed_in": "r²SCAN", "relaxed_by": "our DFT code", "origin_choice": 2, "cell": {"a": 3.576, "c": 5.202}, "sites": [["Hf", "2a", 0.75, 0.25, 0.75], ["O", "4d", 0.25, 0.25, 0.0538]], "starting_structure": "a calculated one from the Materials Project"}, "defect_in_r²SCAN": {"supercell_vectors_Å": [[3.576, 7.153, -5.202], [3.576, 7.153, 5.202], [7.153, -3.576, -5.202]], "the_16_nearest_atoms_from_the_guest_by_charge_Å": {"+1": [["O", -0.16, 1.64, 0.74], ["O", 1.38, 0.03, -1.19], ["O", -0.3, -1.62, 0.78], ["O", -1.73, 0.05, -0.94], ["O", 1.75, -0.09, 1.35], ["O", -2.27, 0.08, 1.53], ["O", -0.22, -2.09, -1.83], ["O", -0.16, 2.23, -1.84], ["O", -1.69, 0.05, -2.45], ["Hf", 1.59, 1.71, 2.34], ["Hf", 3.36, 0.03, -0.19], ["Hf", -0.26, -3.45, -0.2], ["Hf", 1.66, -1.81, 2.48], ["Hf", 1.52, -1.6, -2.73], ["Hf", -0.15, 3.56, -0.19], ["Hf", -2.0, -1.73, 2.44]], "-1": [["O", -1.59, 0.0, -0.93], ["O", 0.01, 1.6, 0.92], ["O", 1.59, -0.01, -0.93], ["O", -0.01, -1.6, 0.91], ["O", -2.06, 0.01, 1.67], ["O", 2.06, -0.01, 1.68], ["O", 0.01, 2.06, -1.7], ["O", -0.01, -2.07, -1.7], ["Hf", -3.47, 0.01, 0.0], ["Hf", -0.01, -3.48, -0.01], ["Hf", 0.01, 3.48, -0.02], ["Hf", 3.48, -0.01, 0.0], ["Hf", -1.79, -1.77, 2.6], ["Hf", -1.77, 1.78, -2.61], ["Hf", 1.8, 1.77, 2.6], ["Hf", 1.78, -1.79, -2.62]]}}}, "notes": {"on all the methods": ["Charges from +1 to −1 were calculated, in a supercell of 60 atoms whose images lie 9.5 Å apart. There, at one mean-value k-point, away from Γ, VASP relaxed 56 defect structures with PBEsol, and then, with r²SCAN, the best at each charge that the defect held. A relaxation stops, often at its first step in the second functional, once it is predicted to gain under 4 meV more in the first or 8 meV in the second (16 after its first step), and that gain is counted. One that runs out of steps may have up to 50 meV left. The size correction (after Kumagai and Oba) uses a static permittivity of 17 to 175 by axis. Of the structures in PBEsol, 28 began from random distortions, at charges of +1, 0 and −1, and 16 of these came to no usable end. Where PBEsol left other forms near the best there, the lowest few were relaxed in r²SCAN too. Next, three in PBEsol began from the best structure of a nearby charge. Last, at +1, ten in PBEsol began with two of the host's O atoms joined, which led to a lower state at a charge of +1. That stage, with its finds carried to nearby charges, lowered the first supercell's own state by 0.11 eV at +1.", "The search didn't go past a charge of +1, at which two O are bonded to each other. Such a state can often take a further hole, so a higher charge may be stable.", "This Al has no valence electron left to give once the defect's charge is −1, so at +1 the further holes are on the host's atoms.", "Only the nearest neighbours are listed, so longer bonds may be left out.", "Every value leaves out spin–orbit coupling, which in r²SCAN hardly changes the host's gap.", "The host was relaxed with its symmetry kept. On a coarser k-mesh that both codes took, VASP's gap with the supercell's PAW files differs from our DFT code's in HSE06 by −0.059 eV (−0.9%), and in DD-RSH-CAM by −0.156 eV (−2.1%). The conduction-band bottom is set by our DFT code's gap, so depths below it from VASP's cells would change by as much against VASP's own.", "DD-RSH-CAM's share of exact exchange comes from the electronic permittivity in r²SCAN, and wasn't made self-consistent. Fitted to the screening in the random-phase approximation on r²SCAN's bands, its inverse range is 1.53 Å⁻¹.", "The search can still miss a lower structure. In 91 settled defects of a random sample, twelve further random starting structures at each charge that they held lowered the least energy at some Fermi level by over 0.1 eV in 11, in r²SCAN's first supercell. The median of those falls was 0.4 eV (17% of the gap), and the largest 1.9 eV. Counting unstable charges too, 27 of 424 states fell by over 0.1 eV. This record's values include no such further random structures.", "At a charge of +1, the search's last stage replaced its earlier state, for a gain of under 0.5 eV. That earlier state could still be the lower in a larger supercell or a hybrid.", "To scale any error here, 0.1 eV is 1.6% of this crystal's gap in HSE06. The tests and other runs of ours that the methods' notes cite mostly used earlier builds of the programs."], "on r²SCAN": ["Aligned by the mean electrostatic potential, HSE06's valence-band top lies 0.68 eV below r²SCAN's, and its conduction-band bottom 0.43 eV above r²SCAN's, whose gap is 5.25 eV with the supercell's settings. Unless it is said below, a deep level stays put while those edges move, so its depth changes by that edge's shift.", "With r²SCAN, VASP also relaxed the states that are stable or nearly so in a larger supercell, of 144 atoms whose images lie 12.6 Å apart, and corrected them likewise. That changed their energies by −0.15 eV at +1, −0.08 eV at 0 and +0.06 eV at −1. The results include those changes, while the structures and the relaxation that follows a capture are the first cell's. Any other charge takes the change of the nearest one that was repeated. Counting from the valence-band top, the first cell alone gave (+1/−1) at 1.31 eV. A still larger cell might move (+1/−1) by up to as much again, either way.", "The level (+1/−1) takes more than one electron at once (negative U), and there the charge 0 lies 0.47 eV higher.", "At a charge of −1, it has 4 O at 1.84 Å, where Hf had 8 O at 2.06 to 2.39 Å (of which 4 O are now 2.65 to 2.68 Å away). At a charge of +1, it has 5 O at 1.81 to 2.22 Å, where Hf had 8 O at 2.06 to 2.39 Å (of which 3 O are now 2.74 to 2.89 Å away), and lies 0.3 Å off the site, and one O atom has moved 1.4 Å towards the defect's site, and two O have formed a bond of 1.50 Å.", "At a charge of 0 the defect can capture an electron from the conduction-band bottom, which frees 5.42 eV. The atoms then move, by 4.5 amu^½ Å in mass-weighted distance, and give 1.90 eV to phonons, so the emission peaks at 3.52 eV. Of that relaxation, 0.45 eV is the correction for the cell's size, mostly for the ions' polarisation beyond it. The motion and its forces are only those within the cell. By the forces that set off that motion, the phonons' mean energy is 49 meV, and so the Huang–Rhys factor is 38. That makes the band 0.72 eV wide at half its height in the cold, and 0.84 eV at 300 K. The two states' parabolas cross 1.6 eV up, which is the classical barrier to capture without light. Any error in HSE06's gap passes into these energies. This capture is at the level (0/−1), 0.95 eV above the valence-band top and 5.42 eV below the conduction-band bottom. That isn't among the levels above, since the state at a charge of 0 misses being stable by 0.47 eV where it comes nearest. In that state, with one unpaired electron and 85% of the atoms' spin on two O, it has 5 O at 1.83 to 2.23 Å, where Hf had 8 O at 2.06 to 2.39 Å (of which 3 O are now 2.64 to 2.80 Å away), and lies 0.3 Å off the site. Stiff modes rule the phonons' mean energy, so the Huang–Rhys factor is a lower bound. The electron is taken from its band's edge, though by this method it first traps itself in this crystal, by 0.33 eV, which would lower the zero-phonon line by as much. In our tests of an earlier version of this method in GaN, emission peaks were 0.15 to 0.9 eV too low, or 4 to 26% of its gap.", "O₂ is taken as no richer than at 1000 K and 1 bar, and all else is at 0 K. With the Fermi level less than 2.96 eV below the conduction-band bottom its energy is below zero, so it would form until it had pushed the Fermi level back.", "HSE06 often makes so wide a gap too narrow, by a few tenths of an eV or, in the widest, by over 2 eV, so levels may lie further from one edge or both than is given, and one just inside the true gap may be missed. The edges' error also passes into the formation energies of charged states, and of those with a shallow or localised carrier.", "The chemical potentials rest on energies at 0 K in r²SCAN, by our DFT code, of the elements, the host and any competing phases, each relaxed within its symmetry and searched for lower magnetic states in small cells. Those phases were picked from lists of known and predicted crystals by earlier calculations and learned potentials' estimates, so one may have been missed. Unmeasured cells that seem to be only the host with a little of the guest weren't counted.", "Between the charges +1 and −1 this Al's Bader charge changes by only 0.01 e, so the carriers that make that difference probably lie mostly on the host's atoms."], "on HSE06": ["Our DFT code then relaxed the perfect cell and three of the defect's structures in HSE06, on the same lattice. The perfect cell's atoms moved by up to 0.02 Å, which gained 0.04 eV, and the defect's structures were given the same moves beforehand. The valence-band top and the gap of 6.33 eV are HSE06's by our DFT code for the crystal's own cell, whose atoms were relaxed likewise, but on a k-mesh and with its symmetry kept. That narrowed the gap by 0.03 eV.", "At each structure's end our DFT code searched for a lower electronic state, with the net spin free. The atoms were held in that search, so it can miss a state that is lower only once they have moved. For the states that count it found none more than 0.03 eV lower.", "With r²SCAN, VASP also relaxed the states that are stable or nearly so in a larger supercell, of 144 atoms whose images lie 12.6 Å apart, and corrected them likewise. That changed their energies by −0.15 eV at +1, −0.08 eV at 0 and +0.06 eV at −1. HSE06 wasn't run in that cell, and its energies at those charges are given the same changes. A still larger cell might move a level by up to as much again, either way. Any other charge takes the change of the nearest one that was repeated.", "As the Fermi level rises through the gap, the defect's charge goes from +1 to −1. (+1/−1) lies 1.59 eV above the valence-band top and 4.74 eV below the conduction-band bottom. It takes more than one electron at once (negative U), and there the charge 0 lies 0.66 eV higher.", "Counting from the valence-band top, the study from r²SCAN's energies, in HSE06's gap of 6.37 eV on r²SCAN's structure, has (+1/−1) at 1.42 eV.", "At a charge of −1, it has 4 O at 1.84 Å, where Hf had 8 O at 2.07 to 2.38 Å (of which 4 O are now 2.64 to 2.67 Å away). At a charge of +1, it has 5 O at 1.80 to 2.20 Å, where Hf had 8 O at 2.07 to 2.38 Å (of which 3 O are now 2.75 to 2.89 Å away), and lies 0.3 Å off the site, and one O atom has moved 1.4 Å towards the defect's site, and two O have formed a bond of 1.45 Å.", "The defect's own relaxation in HSE06 gained 0.07 eV at +1, 0.04 eV at 0 and 0.02 eV at −1.", "HSE06 often makes so wide a gap too narrow, by a few tenths of an eV or, in the widest, by over 2 eV, so levels may lie further from one edge or both than is given, and one just inside the true gap may be missed."], "on DD-RSH-CAM": ["Our DFT code then relaxed the perfect cell and three of the defect's structures in DD-RSH-CAM, on the same lattice. The perfect cell's atoms moved by up to 0.02 Å, which gained 0.02 eV, and the defect's structures were given the same moves beforehand. The valence-band top and the gap of 7.35 eV are DD-RSH-CAM's by our DFT code for the crystal's own cell, whose atoms were relaxed likewise, but on a k-mesh and with its symmetry kept. That narrowed the gap by 0.01 eV. DD-RSH-CAM's share of exact exchange falls from 100% at short range to 21% at long range, which is the inverse of the crystal's electronic permittivity, and is half way between at 0.3 Å. Where a band edge is made of d levels whose shell isn't full, DD-RSH-CAM's gap can be far too wide: by 1 to 3 eV in the monoxides from MnO to NiO (Liu et al., 2020, J. Phys.: Condens. Matter 32, 015502). In our tests it is 0.7 eV too wide in TiO₂, whose shell is empty, and in LiCoO₂, whose cobalt has no moment, it is 6.5 eV where HSE06 gives 4.2.", "At each structure's end our DFT code searched for a lower electronic state, with the net spin free. The atoms were held in that search, so it can miss a state that is lower only once they have moved. For the states that count it found none more than 0.03 eV lower.", "With r²SCAN, VASP also relaxed the states that are stable or nearly so in a larger supercell, of 144 atoms whose images lie 12.6 Å apart, and corrected them likewise. That changed their energies by −0.15 eV at +1, −0.08 eV at 0 and +0.06 eV at −1. DD-RSH-CAM wasn't run in that cell, and its energies at those charges are given the same changes. A still larger cell might move a level by up to as much again, either way. Any other charge takes the change of the nearest one that was repeated.", "As the Fermi level rises through the gap, the defect's charge goes from +1 to −1. (+1/−1) lies 2.27 eV above the valence-band top and 5.08 eV below the conduction-band bottom. It takes more than one electron at once (negative U), and there the charge 0 lies 0.52 eV higher.", "Counting from the valence-band top, the study from r²SCAN's energies, in HSE06's gap of 6.4 eV, has (+1/−1) at 1.42 eV. That puts (+1/−1) 4.95 eV below HSE06's conduction-band bottom.", "At a charge of −1, it has 4 O at 1.82 Å, where Hf had 8 O at 2.07 to 2.38 Å (of which 4 O are now 2.66 Å away). At a charge of +1, it has 5 O at 1.79 to 2.21 Å, where Hf had 8 O at 2.07 to 2.38 Å (of which 3 O are now 2.77 to 2.90 Å away), and lies 0.3 Å off the site, and one O atom has moved 1.5 Å towards the defect's site, and two O have formed a bond of 1.43 Å.", "The defect's own relaxation in DD-RSH-CAM gained 0.10 eV at +1, 0.09 eV at 0 and 0.02 eV at −1."]}, "run_times": ["HSE06 single point, with a search for lower states, in our DFT code (60 atoms): 15 s on one H200.", "HSE06 relaxation, with a search for lower states, in our DFT code (60 atoms): 15 s on one H200.", "HSE06 band edges of the host in our DFT code (6 atoms): 10 s on 16 vCPUs (AMD EPYC).", "HSE06 relaxation of the host's own cell in our DFT code (6 atoms): 26 s on 8 vCPUs (Intel Xeon).", "HSE06 band edges of the host in our DFT code (6 atoms): 33 s on 8 vCPUs (Intel Xeon).", "HSE06 relaxation, with a search for lower states, in our DFT code, 3 runs (60 atoms): 454 to 629 s each on 8 vCPUs (AMD EPYC, Intel Xeon).", "DD-RSH-CAM single point, with a search for lower states, in our DFT code (60 atoms): 37 s on one H200.", "DD-RSH-CAM relaxation, with a search for lower states, in our DFT code (60 atoms): 14 s on one H200.", "DD-RSH-CAM band edges of the host in our DFT code (6 atoms): 11 s on 16 vCPUs (AMD EPYC).", "DD-RSH-CAM relaxation of the host's own cell in our DFT code (6 atoms): 35 s on 8 vCPUs (AMD EPYC).", "DD-RSH-CAM band edges of the host in our DFT code (6 atoms): 24 s on 8 vCPUs (AMD EPYC).", "DD-RSH-CAM relaxation, with a search for lower states, in our DFT code, 3 runs (60 atoms): 659 to 1,206 s each on 8 vCPUs (AMD EPYC, Intel Xeon).", "HSE06 single point of a reference in our DFT code, 2 runs (1 to 2 atoms): 11 to 61 s each on 8 vCPUs (AMD EPYC).", "r²SCAN single point, with a search for lower states, in our DFT code, 3 runs (60 atoms): 34 to 111 s each on 8 vCPUs (AMD EPYC, Intel Xeon).", "r²SCAN single point of a reference in our DFT code, 2 runs (1 to 2 atoms): 3 to 7 s each on 8 vCPUs (AMD EPYC)."]}